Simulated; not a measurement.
{"formula": "Cu3(SeO3)2Br2", "space_group": "C2/m", "property": "magnetic ordering temperature, exchange couplings and magnons", "method": {"name": "r²SCAN+U+rVV10 (U = 3 eV on Cu) fit to collinear orders' energies, with a classical Monte Carlo", "program": "The DFT code and UppASD 6.0.2", "known_error": "Our tests had too few crystals with such spins to give its error."}, "notes": ["These values belong to the calculated collinear order, which may well not be the real one, and another order would have others.", "The couplings are from the energies of collinear orders, with the relaxed crystal held. 24 runs were made, in cells of up to 26 atoms. The k-meshes have 24 to 48 points.", "Without a U, this fit gave KCuF₃ five times its measured temperature, so with spins on Cu its temperatures may be far too high.", "The Curie–Weiss temperature is much rougher than an ordering temperature, and can have the wrong sign where couplings compete.", "A coupling's neighbours are the number of such pairs that an atom of its first site has, on average.", "With the same couplings, quantum spins S would have mean-field and Curie–Weiss temperatures (S + 1)/S times as large as these classical ones.", "With a U the couplings and magnons may still be too strong. Classical spins order too low, which can hide that in the temperature.", "An element's sites are numbered as they come in the structure.", "The remaining notes are on the crystal's structure and ground state.", "In our tests on ten oxides and oxychlorides of divalent Cu, the gap in r²SCAN with a U missed measured ones by 0.4 eV on average, and was from 1.0 too narrow to 0.4 too wide.", "r²SCAN+U+rVV10 can choose the wrong magnetic order, or give one to a crystal that really has none."], "structure": {"cell": {"a": 9.034, "b": 6.192, "c": 7.944, "beta": 109.66}, "sites": [["Cu", "2a", 0, 0, 0], ["Cu", "4i", 0.409, 0, 0.1501], ["Se", "4i", 0.1634, 0, 0.7507], ["Br", "4i", 0.2847, 0, 0.3706], ["O", "4i", 0.3545, 0, 0.8727], ["O", "8j", 0.0876, 0.1912, 0.8636]], "relaxed_in": "r²SCAN+U+rVV10 (U = 3 eV on Cu)", "starting_structure": "a calculated one, made by putting other elements into a structure from the Materials Project or the Crystallography Open Database and relaxing it with the learned potential PET-OMat"}, "values": {"neel_temperature_K": null, "mean_field_temperature_K": null, "curie_weiss_temperature_K": -302, "model_keeps_the_order": null, "magnon_bandwidth_meV": null, "mean_spins_with_what_they_induce_μB": {"Cu1": 1.0, "Cu2": 1.0}, "chief_couplings": [{"pair": "Cu1–Cu2", "distance_Å": 3.51, "neighbours": 4, "spins": "opposed", "J_meV": -24.1}, {"pair": "Cu1–Cu1", "distance_Å": 6.19, "neighbours": 2, "spins": "parallel", "J_meV": -3.3}, {"pair": "Cu2–Cu2", "distance_Å": 6.19, "neighbours": 2, "spins": "parallel", "J_meV": -7.0}, {"pair": "Cu2–Cu2", "distance_Å": 6.96, "neighbours": 1, "spins": "parallel", "J_meV": -1.8}, {"pair": "Cu2–Cu2", "distance_Å": 7.44, "neighbours": 2, "spins": "opposed", "J_meV": -0.8}]}, "ground_state": {"method": "r²SCAN+U+rVV10", "program": "dft", "energy_above_hull_meV_per_atom": 8, "magnetic_order": "antiferromagnetic"}, "notes_on_the_results": {"notes": ["They are fitted to E = −Σ J e·e over pairs of unit vectors, so a positive J favours parallel spins. There are 14 couplings, out to 7.4 Å, which take in those of longer bonds. Of the couplings, 9 are too small to tell from none, and taken as none. The fit has no separate term for 2 bonds within that reach, the shortest at 7.03 Å, so their couplings are either missing or taken in by others. The fit misses the energies by 0.62 meV per spin, where those energies span 66 meV per spin.", "All of one atom's couplings add up to: Cu1 +89.9, Cu2 +34.1 meV. In such a sum each counts as positive where it favours this order. In the model, parallel spins lie 65 meV per spin above this order, with the structure held.", "Cooled in UppASD, the model ends in a spiral or canted state, 1.2 meV per spin below this order. That gain is 4.4% of the cooled state's energy. In that state the Cu2–Cu2 pairs at 6.96 Å that are parallel in this order have a mean cosine of −1.00. The gain is under twice what the fit misses its own energies by, so it doesn't show which state is really lower.", "In a classical Monte Carlo (UppASD) the cooled state orders at 57 K, against 231 K in mean field. Since that state isn't the collinear order that was calculated, neither of its temperatures is given as a value."]}, "run_times": {"this_property": ["r²SCAN+U+rVV10 single point, 21 runs (26 atoms, spin-polarised): from 12 s to 33 s (both of those: 24 k-points) on 16 vCPUs, summing to 7.0 min.", "r²SCAN+U+rVV10 single point, 3 runs (13 atoms, 48 k-points, spin-polarised): 20 to 33 s each on 4 vCPUs (Intel Xeon), summing to 75 s.", "UppASD, classical Heisenberg Monte Carlo temperature scan with the model's ground state (6 spins and 20 couplings per cell, supercells of some thousands of spins): 26 s on 16 vCPUs (AMD EPYC).", "Together these used 2.1 vCPU-hours."]}}